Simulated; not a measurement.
{"formula": "AuGaS2", "space_group": "I-42d", "property": "band gap", "method": {"name": "HSE06, without phonons or spin–orbit coupling, but for the values that name the coupling", "program": "dft", "known_error": "In our tests on 150 semiconductors to which it gave 1 to 4 eV, HSE06 missed the measured gap by 0.3 eV on average, and was up to about 1 eV too narrow in ionic ones."}, "notes": ["The change that spin–orbit coupling makes to the gap is from HSE06 made self-consistent with it.", "In our tests on 16 gaps under 4 eV, HSE06 with the coupling was 0.2 eV narrower than measured on average, and it can be 1 eV narrower in an ionic crystal.", "The remaining notes are on the crystal's structure and ground state.", "The ground state's two gaps alone don't show whether spin–orbit coupling has inverted the bands."], "caution": "The crystal's structure or ground state is in some doubt; see the notes after the results.", "values": {"band_gap_eV": 1.01, "gap_type": "direct", "valence_top_at": "Γ", "conduction_bottom_at": "Γ", "least_direct_gap_eV": 1.01, "band_gap_with_spin_orbit_eV": 0.89, "least_direct_gap_with_spin_orbit_eV": 0.89}, "structure": {"cell": {"a": 5.652, "c": 10.593}, "sites": [["Au", "4a", 0, 0, 0], ["Ga", "4b", 0, 0, 0.5], ["S", "8d", 0.2821, 0.25, 0.125]], "relaxed_in": "r²SCAN", "starting_structure": "a calculated one from the Alexandria database"}, "ground_state": {"method": "r²SCAN", "program": "dft", "energy_above_hull_meV_per_atom": 107, "band_gap_eV": 0.37, "band_gap_with_spin_orbit_eV": 0.24, "magnetic_order": "none"}, "notes_on_the_results": {"notes": ["The remaining notes are on the crystal's structure and ground state.", "Another structure of this formula, one built by analogy with a form of AgGaS₂, in space group Cc, lies 73 meV per atom below the crystal."]}, "run_times": {"this_property": ["HSE06 single point with band energies (8 atoms, 5×5×5 k-mesh, bands at 1 k-point): 28 s on 16 vCPUs (Intel Xeon).", "HSE06+SOC single point with band energies, 2 runs (8 atoms, 5×5×5 k-mesh): 4.2 min (bands at 1 k-point) and 5.3 min (bands at 3 k-points) on 16 vCPUs (Intel Xeon).", "Together these used 2.6 vCPU-hours."]}}